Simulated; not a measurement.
{"formula": "MgGa2O4", "space_group": "P4_122", "property": "infrared spectrum", "method": {"name": "r²SCAN, from the harmonic vibrations at Γ and the Born charges", "program": "dft", "known_error": "In our tests of r²SCAN on 200 measured infrared and Raman lines of 41 crystals, half of the frequencies were within 1.6% and nine in ten within 7%, soft ones worst, but no intensity was compared with a measurement."}, "notes": ["By symmetry, the optical modes are 9A1 + 10B1 + 11B2, seen in Raman spectra alone; 11A2, seen in infrared spectra alone; and 20E, seen in both Raman and infrared spectra.", "Only a few kinds of bond are examined in naming a mode's motion, so it may also stretch others.", "The lines are at their harmonic, transverse frequencies. Stability away from Γ wasn't calculated. Intensities are areas, averaged over directions and for a mole of the formula as it's written. A relative one has the largest as 100, and is null where symmetry forbids the line. Brackets give the direction of the field that is absorbed. Only the main shares of the kinetic energy are given.", "The remaining notes are on the crystal's structure and ground state.", "The gap in r²SCAN is typically 20 to 30% too narrow, by our tests."], "caution": "Some of these results are doubtful; see the notes after them.", "values": {"infrared_active_lines": 31, "strongest_line_cm-1": 442, "its_intensity_km_per_mol": 802, "total_intensity_km_per_mol": 4496, "highest_polar_longitudinal_frequency_cm-1": 748, "lines": [{"frequency_cm-1": 137, "symmetry": "B1", "relative_intensity": null, "raman_active": true, "kinetic_energy": "Ga 89%"}, {"frequency_cm-1": 146, "symmetry": "A1", "relative_intensity": null, "raman_active": true, "kinetic_energy": "Ga 81%"}, {"frequency_cm-1": 151, "symmetry": "B2", "relative_intensity": null, "raman_active": true, "kinetic_energy": "Ga 76%"}, {"frequency_cm-1": 158, "symmetry": "A2 (∥ c)", "relative_intensity": 0, "raman_active": false, "kinetic_energy": "Ga 67%, O 17%, Mg 16%"}, {"frequency_cm-1": 160, "symmetry": "E (⊥ c)", "relative_intensity": 0, "raman_active": true, "kinetic_energy": "Ga 80%"}, {"frequency_cm-1": 189, "symmetry": "B1", "relative_intensity": null, "raman_active": true, "kinetic_energy": "Ga 43%, Mg 41%, O 16%"}, {"frequency_cm-1": 189, "symmetry": "A2 (∥ c)", "relative_intensity": 0, "raman_active": false, "kinetic_energy": "Ga 88%"}, {"frequency_cm-1": 192, "symmetry": "B2", "relative_intensity": null, "raman_active": true, "kinetic_energy": "Ga 82%"}, {"frequency_cm-1": 200, "symmetry": "E (⊥ c)", "relative_intensity": 2, "raman_active": true, "kinetic_energy": "Ga 88%"}, {"frequency_cm-1": 208, "symmetry": "B1", "relative_intensity": null, "raman_active": true, "kinetic_energy": "Ga 84%, O 16%"}, {"frequency_cm-1": 209, "symmetry": "E (⊥ c)", "relative_intensity": 0, "raman_active": true, "kinetic_energy": "Ga 84%, O 16%"}, {"frequency_cm-1": 215, "symmetry": "E (⊥ c)", "relative_intensity": 4, "raman_active": true, "kinetic_energy": "Ga 77%"}, {"frequency_cm-1": 217, "symmetry": "A2 (∥ c)", "relative_intensity": 2, "raman_active": false, "kinetic_energy": "Ga 68%, O 18%"}, {"frequency_cm-1": 244, "symmetry": "E (⊥ c)", "relative_intensity": 2, "raman_active": true, "kinetic_energy": "Ga 59%, Mg 33%"}, {"frequency_cm-1": 252, "symmetry": "B2", "relative_intensity": null, "raman_active": true, "kinetic_energy": "Ga 75%, O 16%"}, {"frequency_cm-1": 263, "symmetry": "A1", "relative_intensity": null, "raman_active": true, "kinetic_energy": "Ga 82%"}, {"frequency_cm-1": 278, "symmetry": "A2 (∥ c)", "relative_intensity": 7, "raman_active": false, "kinetic_energy": "O 38%, Mg 34%, Ga 27%"}, {"frequency_cm-1": 287, "symmetry": "E (⊥ c)", "relative_intensity": 2, "raman_active": true, "kinetic_energy": "Mg 45%, Ga 29%, O 25%"}, {"frequency_cm-1": 309, "symmetry": "B2", "relative_intensity": null, "raman_active": true, "kinetic_energy": "Mg 64%, O 22%"}, {"frequency_cm-1": 328, "symmetry": "B1", "relative_intensity": null, "raman_active": true, "kinetic_energy": "Ga 48%, Mg 30%, O 22%"}, {"frequency_cm-1": 335, "symmetry": "E (⊥ c)", "relative_intensity": 1, "raman_active": true, "kinetic_energy": "O 92%"}, {"frequency_cm-1": 336, "symmetry": "A1", "relative_intensity": null, "raman_active": true, "kinetic_energy": "O 59%, Mg 32%"}, {"frequency_cm-1": 345, "symmetry": "A2 (∥ c)", "relative_intensity": 0, "raman_active": false, "kinetic_energy": "O 95%"}, {"frequency_cm-1": 348, "symmetry": "E (⊥ c)", "relative_intensity": 46, "raman_active": true, "kinetic_energy": "O 81%"}, {"frequency_cm-1": 355, "symmetry": "B2", "relative_intensity": null, "raman_active": true, "kinetic_energy": "O 98%"}, {"frequency_cm-1": 362, "symmetry": "A1", "relative_intensity": null, "raman_active": true, "kinetic_energy": "O 65%, Mg 22%"}, {"frequency_cm-1": 382, "symmetry": "E (⊥ c)", "relative_intensity": 22, "raman_active": true, "kinetic_energy": "O 61%, Ga 22%, Mg 17%"}, {"frequency_cm-1": 400, "symmetry": "A2 (∥ c)", "relative_intensity": 83, "raman_active": false, "kinetic_energy": "O 59%, Mg 24%, Ga 17%", "motion": "stretches Ga–O"}, {"frequency_cm-1": 412, "symmetry": "B2", "relative_intensity": null, "raman_active": true, "kinetic_energy": "O 71%, Mg 24%"}, {"frequency_cm-1": 412, "symmetry": "A2 (∥ c)", "relative_intensity": 18, "raman_active": false, "kinetic_energy": "O 50%, Ga 42%", "motion": "stretches Ga–O"}, {"frequency_cm-1": 415, "symmetry": "E (⊥ c)", "relative_intensity": 64, "raman_active": true, "kinetic_energy": "Mg 57%, Ga 25%, O 18%"}, {"frequency_cm-1": 421, "symmetry": "B1", "relative_intensity": null, "raman_active": true, "kinetic_energy": "O 81%, Mg 16%"}, {"frequency_cm-1": 423, "symmetry": "A2 (∥ c)", "relative_intensity": 6, "raman_active": false, "kinetic_energy": "O 67%, Mg 27%"}, {"frequency_cm-1": 424, "symmetry": "A1", "relative_intensity": null, "raman_active": true, "kinetic_energy": "O 79%, Mg 20%"}, {"frequency_cm-1": 431, "symmetry": "B2", "relative_intensity": null, "raman_active": true, "kinetic_energy": "O 73%, Ga 26%", "motion": "stretches Ga–O"}, {"frequency_cm-1": 432, "symmetry": "E (⊥ c)", "relative_intensity": 27, "raman_active": true, "kinetic_energy": "O 74%, Mg 22%"}, {"frequency_cm-1": 441, "symmetry": "B1", "relative_intensity": null, "raman_active": true, "kinetic_energy": "O 90%", "motion": "stretches Ga–O"}, {"frequency_cm-1": 442, "symmetry": "E (⊥ c)", "relative_intensity": 100, "raman_active": true, "kinetic_energy": "O 52%, Mg 37%"}, {"frequency_cm-1": 449, "symmetry": "A2 (∥ c)", "relative_intensity": 20, "raman_active": false, "kinetic_energy": "Mg 57%, O 39%"}, {"frequency_cm-1": 470, "symmetry": "E (⊥ c)", "relative_intensity": 3, "raman_active": true, "kinetic_energy": "O 84%"}, {"frequency_cm-1": 495, "symmetry": "B1", "relative_intensity": null, "raman_active": true, "kinetic_energy": "O 88%", "motion": "stretches Ga–O"}, {"frequency_cm-1": 495, "symmetry": "E (⊥ c)", "relative_intensity": 0, "raman_active": true, "kinetic_energy": "O 93%", "motion": "stretches Ga–O"}, {"frequency_cm-1": 504, "symmetry": "B2", "relative_intensity": null, "raman_active": true, "kinetic_energy": "Mg 83%"}, {"frequency_cm-1": 513, "symmetry": "E (⊥ c)", "relative_intensity": 0, "raman_active": true, "kinetic_energy": "O 91%", "motion": "stretches Ga–O"}, {"frequency_cm-1": 533, "symmetry": "B2", "relative_intensity": null, "raman_active": true, "kinetic_energy": "O 95%"}, {"frequency_cm-1": 535, "symmetry": "A1", "relative_intensity": null, "raman_active": true, "kinetic_energy": "O 91%"}, {"frequency_cm-1": 540, "symmetry": "E (⊥ c)", "relative_intensity": 2, "raman_active": true, "kinetic_energy": "O 72%, Mg 23%"}, {"frequency_cm-1": 549, "symmetry": "B1", "relative_intensity": null, "raman_active": true, "kinetic_energy": "O 89%"}, {"frequency_cm-1": 560, "symmetry": "A2 (∥ c)", "relative_intensity": 25, "raman_active": false, "kinetic_energy": "O 89%", "motion": "stretches Ga–O"}, {"frequency_cm-1": 562, "symmetry": "A1", "relative_intensity": null, "raman_active": true, "kinetic_energy": "O 93%"}, {"frequency_cm-1": 564, "symmetry": "B1", "relative_intensity": null, "raman_active": true, "kinetic_energy": "O 93%", "motion": "stretches Ga–O"}, {"frequency_cm-1": 588, "symmetry": "A1", "relative_intensity": null, "raman_active": true, "kinetic_energy": "O 92%", "motion": "stretches Ga–O"}, {"frequency_cm-1": 588, "symmetry": "E (⊥ c)", "relative_intensity": 92, "raman_active": true, "kinetic_energy": "O 90%", "motion": "stretches Ga–O"}, {"frequency_cm-1": 589, "symmetry": "B2", "relative_intensity": null, "raman_active": true, "kinetic_energy": "O 93%", "motion": "stretches Ga–O"}, {"frequency_cm-1": 605, "symmetry": "A2 (∥ c)", "relative_intensity": 24, "raman_active": false, "kinetic_energy": "O 89%", "motion": "stretches Ga–O"}, {"frequency_cm-1": 611, "symmetry": "E (⊥ c)", "relative_intensity": 0, "raman_active": true, "kinetic_energy": "O 96%", "motion": "stretches Ga–O"}, {"frequency_cm-1": 637, "symmetry": "B1", "relative_intensity": null, "raman_active": true, "kinetic_energy": "O 94%", "motion": "stretches Ga–O"}, {"frequency_cm-1": 689, "symmetry": "E (⊥ c)", "relative_intensity": 3, "raman_active": true, "kinetic_energy": "O 95%", "motion": "stretches Ga–O"}, {"frequency_cm-1": 717, "symmetry": "B2", "relative_intensity": null, "raman_active": true, "kinetic_energy": "O 99%", "motion": "stretches Ga–O"}, {"frequency_cm-1": 722, "symmetry": "E (⊥ c)", "relative_intensity": 2, "raman_active": true, "kinetic_energy": "O 92%", "motion": "stretches Ga–O"}, {"frequency_cm-1": 736, "symmetry": "A1", "relative_intensity": null, "raman_active": true, "kinetic_energy": "O 100%", "motion": "stretches Ga–O"}]}, "structure": {"cell": {"a": 5.849, "c": 8.264}, "sites": [["Mg", "4a", 0, 0.2448, 0], ["Ga", "4b", 0.5, 0.2427, 0], ["Ga", "4c", 0.2533, 0.2533, 0.375], ["O", "8d", 0.0106, 0.2579, 0.751], ["O", "8d", 0.258, 0.4865, 0.9899]], "relaxed_in": "r²SCAN", "starting_structure": "a calculated one from the Open Quantum Materials Database"}, "ground_state": {"method": "r²SCAN", "program": "dft", "energy_above_hull_meV_per_atom": 0, "magnetic_order": "none"}, "notes_on_the_results": {"notes": ["The second strongest line, at 588 cm⁻¹, is 92% as strong as the strongest, so a small error could make them change places.", "The Born charges, as means over directions and each element's atoms, are 2.05 for Mg, 3.07 for Ga and −2.05 for O. A line's dipole needn't follow from the mean Born charges, since their principal values run from −2.63 to −1.63 for O."]}, "run_times": {"this_property": ["r²SCAN DFPT Γ-point phonons, permittivity and Born charges with their ground state (28 atoms, 36 k-points, further k-points of its own for the field's response): 76 s on 16 vCPUs (AMD EPYC)."]}}